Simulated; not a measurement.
{"material": "amorphous SiO₂/largely crystalline HfO₂ with an oxide layer of 75% Tc and 25% Zr", "family": "dipole layers between amorphous silica and largely crystalline hafnia", "design": {"dopant": "Tc", "codopant": "Zr", "share": 25}, "added_cations_1e14_per_cm2": {"Tc": 5.44, "Zr": 1.81}, "method": "Learned potentials made this structure. NEP89 quenched the two films, and PET-MAD relaxed them, and then, with every mass set to 25 u, melted the middle of the stack at 5000 K, held it at 3200 K for 4.5 ps, cooled it to 1400 K in 9 ps and then to 100 K, and relaxed it. r²SCAN at 500 eV (PAW, Γ point, dipole correction) then relaxed it for up to 12 steps, towards 0.12 eV/Å. Atoms tagged 0 stayed where the potentials put them, and those tagged 2 moved as one body. The undoped stacks' and crystalline oxides' values were calculated beforehand in the DFT code, with the same PAW files. A threshold shift is the vacuum step of a blank, which is the same stack with a layer of HfO₂, less this stack's. In trials with Tc alone, no chain of bonds joined the silica to the hafnia in 8 of 11 cells. The shift of such a cell is that of two separate faces with the oxide between them, and not of a bonded gate stack.", "check_against_measurements": "This method missed its check: for six elements, differences between mean shifts were 0.32 V off, where 0.25 was allowed and predicting no change gives 0.44. That supports a large change's direction, and not its size. The other quantities are unchecked. No measured shift was compared for Tc. No measured shift was compared for Zr.", "limits": "There is no silicon channel, gate metal or fixed charge, and the layer was put at the interface by hand. The potentials have no explicit long-range electrostatics. PET-MAD's energies favour large dipoles more than r²SCAN's do, so it probably exaggerates differences between layers. The slab's free faces can set its gap. The melt's height is fixed by an assumed volume for each oxide, which the added thickness mostly repeats.", "note": "This is one small glass. Its step scatters from glass to glass by 0.6 to 1.2 V, depending on the layer, so only the mean of many is a prediction. A state's shares are as the DFT code divides it among the atoms, and another division would give other shares.", "zero_of_the_shifts": "The blank only adds HfO₂ to HfO₂, which should shift nothing, yet its vacuum step lies 0.26 ± 0.05 V from that of the stack with no layer, for an unknown cause. So the zero of these shifts is unsure by about that much, and those from the blank were mostly more negative than the measured ones. This layer's mean shift is negative from the blank and positive from the stack with no layer, so the calculation doesn't show which way it moves a threshold.", "r2SCAN": {"vacuum_step_hafnia_less_silica_eV": -2.774, "slab_gap_eV": 0.446, "highest_filled_state_shares": {"O": 0.95, "Si": 0.03, "Hf": 0.0, "Tc": 0.01, "Zr": 0.01}, "lowest_empty_state_shares": {"O": 0.49, "Si": 0.0, "Hf": 0.02, "Tc": 0.48, "Zr": 0.0}, "threshold_shift_V": 1.148, "largest_force_left_eV_per_angstrom": 0.241, "dopants": {"Tc": {"effective_coordination_number": 3.92, "oxygen_bond_angstrom": 1.731, "share_of_its_oxygens_on_Si": 0.15, "share_of_its_oxygens_on_Hf": 0.42}, "Zr": {"effective_coordination_number": 5.33, "oxygen_bond_angstrom": 2.06, "share_of_its_oxygens_on_Si": 0.45, "share_of_its_oxygens_on_Hf": 0.55}}, "Si_O_Si_bridges": 42, "oxygens_on_one_Si": 12, "O_O_bonds": 0}, "structure_from_the_learned_potentials": {"cell_angstrom": [10.5, 10.5, 32.0], "elements": "O Si O O O O O O O O O O O Si Si Si O O Si Si O O O O Si Si O Si Si O Si O Si O O O O Si O Si Si O O O Si O O O O O Si O O O O O O O Si O Si O Si O O Si Si Si Si O O O O Hf O O O Hf O O O Hf O O Hf O O Hf Hf O O Hf O O O O Hf O O O O Hf Hf O Hf O Hf Hf O Hf O O O Hf O O Hf O O Hf O O O Hf Hf O Hf O O O O Hf Hf O O Hf O O O O O Hf O O Tc O O O O O O O Zr Zr O Tc O O O O Tc O Tc O O O Tc O O O O O O O O Tc O", "tags": "100110001110111100110010000011100110110001111101011010011110000111001100121121222111221122211111122121222221211212221121221121112212211221112221111111111111111111111111111111111", "positions_angstrom": [[8.722, 0.473, 11.117], [8.002, 7.991, 6.297], [7.133, 3.147, 7.668], [7.833, 6.548, 9.739], [2.367, 5.677, 11.172], [8.863, 3.274, 5.76], [6.727, 7.056, 5.91], [1.797, 2.548, 8.746], [8.904, 4.532, 14.249], [1.261, 9.162, 17.972], [3.243, 7.864, 10.013], [3.029, 1.208, 6.832], [10.344, 9.355, 12.556], [7.585, 1.519, 11.523], [1.302, 4.51, 11.506], [1.964, 5.861, 16.042], [7.755, 9.486, 5.635], [6.931, 1.698, 5.411], [10.253, 5.465, 14.183], [3.558, 9.926, 12.328], [6.109, 5.636, 8.043], [7.339, 0.576, 7.771], [0.29, 4.077, 10.261], [2.779, 5.827, 8.648], [5.842, 5.8, 6.456], [6.678, 1.872, 8.538], [9.803, 2.257, 8.215], [6.895, 0.259, 6.212], [4.465, 8.866, 9.705], [9.4, 9.699, 20.78], [0.381, 1.282, 14.879], [10.271, 7.116, 8.428], [10.006, 3.238, 6.897], [4.562, 10.336, 13.571], [7.269, 0.326, 20.157], [5.298, 10.439, 6.214], [0.505, 4.931, 12.834], [8.464, 3.003, 14.016], [10.113, 4.796, 7.343], [2.876, 5.554, 7.048], [8.895, 7.682, 9.086], [7.012, 2.089, 10.102], [6.954, 2.92, 14.751], [5.674, 8.023, 13.513], [9.083, 9.482, 11.623], [0.931, 1.578, 13.384], [8.03, 8.326, 7.881], [4.976, 5.858, 10.313], [1.516, 6.285, 6.464], [10.052, 7.041, 14.057], [1.57, 1.706, 11.927], [4.183, 9.732, 8.38], [7.666, 8.541, 19.146], [0.881, 2.665, 6.248], [4.234, 6.1, 6.325], [9.307, 8.655, 10.259], [4.644, 9.617, 11.125], [8.216, 2.734, 12.436], [3.38, 6.257, 10.076], [3.01, 3.944, 6.855], [10.464, 6.344, 7.004], [6.355, 4.455, 5.64], [4.367, 0.51, 7.418], [2.192, 3.196, 11.816], [0.493, 1.536, 10.702], [6.226, 6.488, 9.417], [2.219, 2.569, 7.167], [7.271, 3.165, 6.055], [0.369, 2.611, 9.495], [5.807, 8.054, 9.336], [9.401, 7.14, 5.998], [5.075, 1.674, 8.32], [7.34, 1.686, 22.86], [9.086, 9.917, 26.161], [3.892, 9.853, 22.583], [0.229, 3.677, 19.039], [5.586, 8.454, 24.768], [0.47, 3.017, 21.164], [2.086, 0.677, 24.581], [2.087, 3.202, 24.77], [7.337, 0.711, 26.537], [8.905, 5.78, 22.517], [9.096, 7.264, 21.138], [0.393, 7.076, 22.959], [7.335, 7.335, 25.058], [3.835, 5.962, 26.529], [7.26, 6.985, 23.019], [3.845, 3.058, 21.343], [2.087, 9.919, 26.163], [3.838, 8.769, 26.589], [9.084, 0.671, 24.578], [5.75, 0.196, 22.447], [7.366, 4.458, 22.581], [8.203, 0.641, 17.521], [2.117, 1.847, 20.942], [6.716, 6.769, 20.695], [7.156, 2.96, 21.175], [3.837, 0.711, 26.533], [2.087, 8.452, 24.77], [3.813, 8.902, 19.019], [5.587, 5.928, 24.576], [2.059, 5.741, 22.486], [3.836, 2.086, 25.062], [9.086, 3.197, 24.773], [5.586, 4.671, 26.158], [7.333, 3.521, 26.588], [3.835, 7.338, 25.06], [2.138, 0.461, 22.486], [7.335, 8.769, 26.585], [3.709, 8.347, 21.08], [3.69, 1.898, 22.981], [0.338, 3.518, 26.588], [1.883, 6.973, 20.793], [5.587, 9.92, 26.161], [9.088, 8.448, 24.77], [0.334, 5.959, 26.538], [9.149, 0.496, 22.377], [3.791, 7.124, 22.829], [9.09, 5.921, 24.577], [2.885, 5.589, 19.325], [2.081, 5.926, 24.579], [3.837, 3.521, 26.588], [2.164, 4.401, 20.872], [2.78, 2.862, 16.965], [0.336, 7.332, 25.063], [1.235, 2.123, 15.988], [5.563, 5.748, 22.301], [4.34, 6.478, 20.356], [0.337, 8.768, 26.589], [7.336, 5.962, 26.529], [5.414, 1.699, 21.111], [2.086, 4.67, 26.161], [7.335, 2.084, 25.063], [0.397, 1.858, 22.886], [3.823, 4.585, 22.726], [0.337, 2.083, 25.062], [5.586, 3.203, 24.767], [3.016, 4.586, 15.922], [5.528, 4.194, 20.926], [2.037, 9.553, 20.936], [5.589, 0.677, 24.581], [9.086, 4.669, 26.162], [0.334, 0.709, 26.533], [0.542, 5.148, 15.591], [7.49, 8.347, 20.778], [9.15, 2.138, 21.025], [3.368, 3.761, 18.697], [5.494, 0.6, 17.975], [4.765, 4.249, 13.68], [7.557, 9.627, 22.444], [6.933, 9.911, 14.98], [2.06, 6.184, 17.662], [0.946, 8.541, 14.064], [0.347, 8.456, 21.371], [2.567, 8.814, 12.882], [5.4, 3.731, 15.125], [7.717, 8.998, 12.416], [0.503, 10.198, 15.155], [9.347, 1.904, 14.797], [2.749, 1.033, 18.099], [6.288, 9.59, 13.476], [4.484, 2.431, 15.952], [2.814, 9.788, 17.857], [3.383, 9.514, 16.311], [2.772, 0.686, 11.724], [7.071, 2.77, 19.004], [6.995, 1.05, 18.608], [8.498, 4.444, 17.398], [0.365, 9.844, 22.847], [8.506, 4.685, 20.314], [2.099, 7.199, 15.191], [9.944, 6.378, 18.638], [5.676, 9.003, 21.108], [6.535, 0.782, 12.479], [5.783, 5.024, 16.101], [9.384, 4.805, 18.767], [0.158, 4.611, 22.355]]}, "structure_after_r2SCAN": {"cell_angstrom": [10.5, 10.5, 32.0], "elements": "O Si O O O O O O O O O O O Si Si Si O O Si Si O O O O Si Si O Si Si O Si O Si O O O O Si O Si Si O O O Si O O O O O Si O O O O O O O Si O Si O Si O O Si Si Si Si O O O O Hf O O O Hf O O O Hf O O Hf O O Hf Hf O O Hf O O O O Hf O O O O Hf Hf O Hf O Hf Hf O Hf O O O Hf O O Hf O O Hf O O O Hf Hf O Hf O O O O Hf Hf O O Hf O O O O O Hf O O Tc O O O O O O O Zr Zr O Tc O O O O Tc O Tc O O O Tc O O O O O O O O Tc O", "tags": "100110001110111100110010000011100110110001111101011010011110000111001100121121222111221122211111122121222221211212221121221121112212211221112221111111111111111111111111111111111", "positions_angstrom": [[8.712, 0.524, 11.028], [8.002, 7.991, 6.297], [7.133, 3.147, 7.668], [7.831, 6.558, 9.751], [2.335, 5.718, 11.153], [8.863, 3.274, 5.76], [6.727, 7.056, 5.91], [1.797, 2.548, 8.746], [8.64, 4.729, 14.022], [0.627, 9.625, 17.814], [3.253, 7.88, 10.028], [3.029, 1.208, 6.832], [10.43, 9.502, 12.403], [7.574, 1.55, 11.47], [1.223, 4.586, 11.433], [1.655, 5.859, 15.836], [7.755, 9.486, 5.635], [6.931, 1.698, 5.411], [10.016, 5.622, 13.958], [3.579, 10.029, 12.348], [6.109, 5.636, 8.043], [7.339, 0.576, 7.771], [0.266, 4.1, 10.182], [2.779, 5.827, 8.648], [5.842, 5.8, 6.456], [6.678, 1.872, 8.538], [9.803, 2.257, 8.215], [6.895, 0.259, 6.212], [4.464, 8.889, 9.715], [8.614, 9.66, 20.411], [0.174, 1.337, 14.804], [10.271, 7.116, 8.428], [10.006, 3.238, 6.897], [4.613, 10.375, 13.586], [6.627, 0.594, 19.956], [5.298, 10.439, 6.214], [0.307, 5.074, 12.657], [8.349, 3.159, 13.859], [10.113, 4.796, 7.343], [2.876, 5.554, 7.048], [8.895, 7.682, 9.086], [6.954, 2.117, 10.095], [6.814, 2.998, 14.555], [5.702, 8.043, 13.408], [9.108, 9.553, 11.546], [0.847, 1.631, 13.375], [8.03, 8.326, 7.881], [4.97, 5.867, 10.311], [1.516, 6.285, 6.464], [9.894, 7.209, 13.899], [1.539, 1.777, 11.94], [4.183, 9.732, 8.38], [6.864, 8.78, 18.815], [0.881, 2.665, 6.248], [4.234, 6.1, 6.325], [9.318, 8.679, 10.227], [4.627, 9.684, 11.124], [8.211, 2.81, 12.3], [3.38, 6.272, 10.068], [3.01, 3.944, 6.855], [10.464, 6.344, 7.004], [6.355, 4.455, 5.64], [4.367, 0.51, 7.418], [2.086, 3.294, 11.876], [0.501, 1.567, 10.701], [6.225, 6.498, 9.414], [2.219, 2.569, 7.167], [7.271, 3.165, 6.055], [0.363, 2.615, 9.47], [5.81, 8.071, 9.373], [9.401, 7.14, 5.998], [5.075, 1.674, 8.32], [6.552, 1.659, 22.491], [8.295, 9.872, 25.791], [3.136, 9.843, 22.265], [-0.517, 3.65, 18.713], [4.795, 8.408, 24.398], [-0.274, 3.027, 20.816], [1.295, 0.631, 24.211], [1.296, 3.156, 24.4], [6.546, 0.665, 26.167], [8.115, 5.733, 22.151], [8.325, 7.278, 20.816], [-0.352, 7.073, 22.581], [6.544, 7.289, 24.688], [3.044, 5.916, 26.159], [6.451, 6.935, 22.612], [3.074, 3.037, 20.916], [1.296, 9.873, 25.793], [3.046, 8.724, 26.219], [8.293, 0.625, 24.208], [4.979, 0.202, 22.092], [6.62, 4.402, 22.164], [8.17, 0.797, 17.544], [1.334, 1.829, 20.563], [6.03, 6.804, 20.181], [6.372, 2.882, 20.738], [3.046, 0.666, 26.163], [1.296, 8.406, 24.4], [3.112, 8.698, 18.696], [4.796, 5.882, 24.206], [1.28, 5.725, 22.143], [3.045, 2.041, 24.692], [8.295, 3.151, 24.403], [4.795, 4.625, 25.788], [6.542, 3.475, 26.218], [3.044, 7.292, 24.69], [1.368, 0.464, 22.118], [6.544, 8.723, 26.215], [2.967, 8.354, 20.815], [2.903, 1.875, 22.603], [-0.454, 3.472, 26.218], [1.21, 6.973, 20.45], [4.796, 9.874, 25.791], [8.297, 8.402, 24.4], [-0.458, 5.914, 26.168], [8.364, 0.496, 21.98], [2.996, 7.111, 22.519], [8.299, 5.875, 24.207], [2.285, 5.616, 19.084], [1.29, 5.88, 24.209], [3.046, 3.475, 26.218], [1.367, 4.418, 20.528], [2.614, 2.848, 16.807], [-0.455, 7.286, 24.693], [1.05, 2.073, 15.982], [4.789, 5.68, 21.939], [3.721, 6.474, 20.182], [-0.454, 8.722, 26.219], [6.545, 5.916, 26.159], [4.605, 1.662, 20.732], [1.295, 4.624, 25.791], [6.544, 2.038, 24.693], [-0.369, 1.834, 22.518], [3.058, 4.56, 22.338], [-0.454, 2.037, 24.692], [4.795, 3.158, 24.397], [2.713, 4.594, 15.876], [4.79, 4.156, 20.55], [1.306, 9.541, 20.601], [4.798, 0.632, 24.211], [8.295, 4.623, 25.792], [-0.457, 0.663, 26.163], [0.249, 5.179, 15.362], [6.73, 8.359, 20.414], [8.406, 2.206, 20.689], [2.828, 3.726, 18.63], [5.475, 0.293, 17.351], [4.492, 4.094, 13.429], [6.804, 9.582, 22.094], [6.974, 9.874, 14.935], [1.56, 6.263, 17.439], [0.858, 8.656, 13.963], [-0.399, 8.439, 21.006], [2.555, 8.948, 12.907], [5.231, 3.747, 14.871], [7.808, 9.055, 12.423], [0.172, 10.253, 15.059], [9.224, 2.12, 14.725], [2.752, 1.0, 17.963], [6.33, 9.602, 13.423], [4.382, 2.505, 15.846], [2.281, 9.834, 17.618], [2.687, 9.492, 16.03], [2.817, 0.837, 11.815], [6.353, 2.75, 18.515], [6.677, 1.03, 18.254], [7.903, 4.567, 16.996], [-0.427, 9.835, 22.451], [7.752, 4.726, 19.898], [1.943, 7.147, 14.972], [9.396, 6.389, 18.394], [4.937, 9.042, 20.737], [6.578, 0.824, 12.49], [5.497, 5.162, 15.7], [8.723, 4.85, 18.419], [-0.621, 4.605, 22.024]]}, "run_times": ["melt and quench of 2 cells with the learned potential PET-MAD, 64 runs (177 atoms): 2,389 to 5,946 s each on 4 vCPUs (AMD EPYC, Intel Xeon).", "r²SCAN relaxation, 128 runs (177 atoms): 175 to 1,146 s each on 16 vCPUs (AMD EPYC, Intel Xeon).", "HSE06 single point, 2 runs (177 atoms): 829 to 1,433 s each on 16 vCPUs (AMD EPYC, Intel Xeon)."]}